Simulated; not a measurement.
{"material": "A free film of monoclinic (P2₁/c) Hf0.5Zr0.5O2 with (011) faces, 8 layers of cations thick, at its crystal's own lattice, with 1 × (O replaced by 2 F) on each face of the cell", "series": ["A free film of monoclinic (P2₁/c) Hf0.5Zr0.5O2 with (011) faces, 8 layers of cations thick, at its crystal's own lattice, with both faces ended alike. What changes is the ending.", "A free film of a compound in the phase monoclinic (P2₁/c) with (011) faces, 8 layers of cations thick, at its crystal's own lattice, with 1 × (O replaced by 2 F) on each face of the cell. What changes is the compound.", "A free film of monoclinic (P2₁/c) Hf0.5Zr0.5O2 with (011) faces, 8 layers of cations thick, at its crystal's own lattice, with n × (O replaced by 2 F) on each face of the cell. What changes is the number n.", "A free film of Hf0.5Zr0.5O2 with faces that come from the fluorite cube's {110}, 8 layers of cations thick, at its crystal's own lattice, with 1 × (O replaced by 2 F) on each face of the cell. What changes is the phase and its face."], "method": "Plane-wave PAW DFT in VASP 6.6.1, with static nuclei and a 600 eV cutoff, on a neutral periodic film of Zr8Hf8O30F4 with 14 Å of vacuum and a dipole correction. It was cut from the crystal's r²SCAN+rVV10 structure (indexed on a cell of 5.107, 5.209 and 5.268 Å at 90.0°, 99.2° and 90.0°), with a face of 5.107 × 7.409 Å at 83.5°. Hf and Zr fill alternate planes, which cross the film. Energies are on a 3×1 k-mesh that is shifted off Γ. Levels are on a 2×2 one with Γ, which can miss a band's edge, and so are HSE06's energies, as differences from r²SCAN+rVV10's. One-shot HSE06 is HSE06's energy and levels on r²SCAN+rVV10's orbitals, without self-consistency. There is no vibrational energy, substrate or electrode. The learned potential PET-MAD, with an electrostatic term of ours, relaxed 858 arrangements of a face on 1 cut of the crystal, with the inside held, and then 12 whole films. With its steps, r²SCAN+rVV10 relaxed 1 structure. No larger cell was searched, and no other phase unless the film fell into it. Every atom was free, with no symmetry. The other functionals' values are single points on that structure and on its crystal's. By our own marks, a film keeps its phase if at most a twentieth of its middle layers' bonds break, as few are new, and as vectors they lie within 0.42 Å of the crystal's on average. A bond that moves by over 1.2 Å counts as broken.", "known_errors": ["We have no measured energy for this sort of ending.", "The crystals' ionisation energies in HSE06, one-shot or self-consistent, against 9 from photoemission on oxides and GaN: 7% off on average (our mark is 10%), and 3 are too large in size; the changes between them are 71% off (mark 50%), and 24 of 27 go the right way. This missed our marks.", "A search with twice the effort, from another seed, found a lower form, by over 0.02 J/m², in 3 of 34 films with an ending or moved ions that keep their phase. The largest gain was 0.09 J/m², or 8% of their mean surface energy.", "The records give the forms so found, but a film with no such start may have missed as much.", "In PBEsol, Quantum ESPRESSO's energies for each area differ from VASP's by 1.1% on average, in 82 of our bare films.", "On average over the 306 of our bare Hf0.5Zr0.5O2 films that had both, one-shot HSE06 differs from self-consistent HSE06 by 0.2% in the energy for each area, +0.05 eV (+0.6%) in the ionisation energy and +0.13 eV (+2.4%) in the gap."], "thickness_at_the_crystal's_density_nm": 1.47, "r²SCAN+rVV10_phase": "Of the 78 bonds that its middle has as cut, it has broken 0, and it has made 0 new. As vectors they lie 0.08 Å from the crystal's. The coordination there is 6.7. So it keeps its phase.", "energies": {"about": "The film's energy over that of its crystal and the gases, for the area of its two faces, so it's their mean. The cell takes up 4 HF and gives off 2 H2O, as free molecules at 0 K.", "surface_energy_J_per_m2": {"r²SCAN+rVV10": 0.452, "r²SCAN": 0.242, "PBEsol": 0.249, "LDA": 0.362, "one-shot HSE06": 0.172, "spread_as_percent_of_the_main_value": 62}, "the_compound's_usual_phase": "monoclinic (P2₁/c)", "the_film's_energy_over_that_phase's_crystal_and_the_gases_meV_per_cation": {"r²SCAN+rVV10": 132.5, "r²SCAN": 70.9, "PBEsol": 73.0, "LDA": 106.0, "one-shot HSE06": 50.5}, "coverage": "2.66 × (O replaced by 2 F) per nm²", "energy_of_the_change_from_the_bare_film_eV": {"for": "each (O replaced by 2 F)", "r²SCAN+rVV10": -3.37, "r²SCAN": -3.342, "PBEsol": -3.074, "LDA": -3.274, "one-shot HSE06": -3.225, "methods_agree_on_the_sign": "yes"}}, "r²SCAN+rVV10_stress": {"about": "The film's stress beyond its crystal's, as the mean of its two faces. It's positive where a face would shrink, and x is along the cell's first axis.", "surface_stress_N_per_m": {"xx": -1.58, "yy": 1.92, "xy": 0.01}}, "levels_eV": {"the_top's_vacuum_over_the_bottom's": {"r²SCAN+rVV10": -0.03, "r²SCAN": -0.03, "PBEsol": -0.03, "LDA": -0.04}, "about_the_edges": "Against the vacuum beside each face. The film's own edges are its last filled and first empty levels, wherever in the film they lie. The crystal's edges are those of the bulk, placed by the mean potential at the middle layers' cations, so they leave out surface states and confinement.", "the_film's_own_edges": {"r²SCAN+rVV10": {"top": {"ionisation_energy": 8.2, "electron_affinity": 3.86}, "bottom": {"ionisation_energy": 8.24, "electron_affinity": 3.89}, "gap": 4.34}, "one-shot HSE06": {"top": {"ionisation_energy": 8.96, "electron_affinity": 3.41}, "bottom": {"ionisation_energy": 8.99, "electron_affinity": 3.44}, "gap": 5.55}}, "the_crystal's_edges": {"r²SCAN+rVV10": {"top": {"ionisation_energy": 8.23, "electron_affinity": 3.97}, "bottom": {"ionisation_energy": 8.27, "electron_affinity": 4.0}, "gap": 4.27}, "one-shot HSE06": {"top": {"ionisation_energy": 8.96, "electron_affinity": 3.52}, "bottom": {"ionisation_energy": 9.0, "electron_affinity": 3.55}, "gap": 5.45}}, "change_in_the_crystal's_ionisation_energy_from_the_bare_film_as_the_faces'_mean": {"r²SCAN+rVV10": 1.94, "one-shot HSE06": 1.94, "methods_agree_on_the_sign": "yes"}, "a_triplet's_energy_over_this_state_in_r²SCAN+rVV10": "about 4.7. "}, "r²SCAN+rVV10_structure": {"about": "Coordinations are Hoppe's effective ones, with their weighted bond lengths. An anion's charge is Bader's, with its hydrogens'. A face's anions are those down to 1.2 Å under its outer layer of cations.", "space_group_within_0.05_A": "P1", "its_cut_leaves_two_like_faces": true, "the_crystal": {"coordination": 6.7, "bond_A": 2.134, "bader_charge_e": 2.66, "anions": ["4 O on 3 cations at 2.09 Å, -1.31 e", "4 O on 4 cations at 2.20 Å, -1.36 e"]}, "layers_of_cations_from_the_top": {"coordination": [5.8, 6.7, 6.8, 6.7, 6.7, 6.8, 6.7, 5.7], "bond_A": [2.081, 2.128, 2.13, 2.132, 2.131, 2.131, 2.13, 2.078], "bader_charge_e": [2.67, 2.67, 2.66, 2.66, 2.66, 2.66, 2.67, 2.67]}, "spacings_between_them_A": [1.425, 2.2, 1.52, 2.161, 1.519, 2.203, 1.427], "their_changes_from_the_crystal's_percent": [-7.3, 2.7, -1.1, 0.8, -1.2, 2.8, -7.2], "each_face's_anions_and_any_foreign_ones_inside": {"top": ["1 F on 1 cation at 1.90 Å, -0.69 e", "1 F on 2 cations at 2.14 Å, -0.76 e", "4 O on 3 cations at 2.10 Å, -1.31 e"], "bottom": ["1 F on 1 cation at 1.91 Å, -0.69 e", "1 F on 2 cations at 2.15 Å, -0.76 e", "4 O on 3 cations at 2.11 Å, -1.31 e"]}, "cell_A": [[5.107, 0.0, 0.0], [0.842, 7.361, 0.0], [0.0, 0.0, 30.6]], "fractional_positions": {"F": "0.5268 0.9123 0.7705; 0.2614 0.5009 0.7208; 0.6563 0.0119 0.2792; 0.3968 0.5980 0.2295", "O": "0.8470 0.1250 0.7116; 0.7652 0.6323 0.7070; 0.3863 0.1597 0.6881; 0.2721 0.8335 0.6810; 0.9163 0.3647 0.6512; 0.8159 0.8789 0.6476; 0.4296 0.4776 0.6426; 0.3281 0.0103 0.6001; 0.9533 0.6208 0.5952; 0.8502 0.1434 0.5892; 0.4917 0.6626 0.5633; 0.3594 0.3406 0.5582; 0.9946 0.8672 0.5323; 0.8943 0.3868 0.5277; 0.5154 0.9948 0.5216; 0.4106 0.5161 0.4789; 0.0364 0.1247 0.4745; 0.9350 0.6486 0.4689; 0.5763 0.1684 0.4428; 0.4430 0.8460 0.4380; 0.0798 0.3729 0.4120; 0.9779 0.8895 0.4070; 0.5989 0.5017 0.4003; 0.4987 0.0331 0.3586; 0.1147 0.6319 0.3542; 0.0121 0.1508 0.3505; 0.6628 0.6746 0.3193; 0.5443 0.3497 0.3138; 0.1640 0.8842 0.2943; 0.0820 0.3854 0.2900", "Hf": "0.6006 0.9129 0.7095; 0.0700 0.6257 0.6621; 0.6800 0.4185 0.5904; 0.1607 0.1290 0.5413; 0.7631 0.9238 0.4707; 0.2437 0.6341 0.4202; 0.8483 0.4283 0.3484; 0.3112 0.1410 0.3035", "Zr": "0.6192 0.3720 0.6988; 0.0820 0.0848 0.6531; 0.6855 0.8787 0.5810; 0.1677 0.5888 0.5307; 0.7688 0.3840 0.4601; 0.2502 0.0938 0.4113; 0.8597 0.8858 0.3391; 0.3289 0.5971 0.2908"}}, "run_times": ["a crystal's r²SCAN+rVV10 relaxation in VASP, with steps from PET-MAD (12 atoms): 255 s on 16 vCPUs (AMD EPYC).", "a search of the faces with the learned potential PET-MAD, 5 runs (48 to 50 atoms): 185 to 492 s each on 16 vCPUs (AMD EPYC, Intel Xeon).", "a film's r²SCAN+rVV10 relaxation in VASP, with steps from PET-MAD, 2 runs (48 to 50 atoms): 394 to 907 s each on 16 vCPUs (AMD EPYC).", "relaxations with the learned potential PET-MAD, 3 runs (48 to 50 atoms): 29 to 35 s each on 8 vCPUs (AMD EPYC, Intel Xeon).", "a film's single points in VASP, in r²SCAN+rVV10, r²SCAN, PBEsol and the LDA, with Bader's charges by critic2, 2 runs (48 to 50 atoms): 848 to 1,109 s each on 16 vCPUs (AMD EPYC).", "a film's r²SCAN+rVV10 single point in VASP, as a triplet (50 atoms): 2,008 s on 16 vCPUs (AMD EPYC).", "a film's one-shot HSE06 single point in VASP, after one in r²SCAN+rVV10, 2 runs (48 to 50 atoms): 749 to 1,101 s each on 16 vCPUs (AMD EPYC).", "a crystal's single points in VASP, in r²SCAN+rVV10, r²SCAN, PBEsol and the LDA, with Bader's charges by critic2 (12 atoms): 194 s on 8 vCPUs (Intel Xeon).", "a crystal's one-shot HSE06 single point in VASP, after one in r²SCAN+rVV10, 2 runs (12 atoms): 210 to 284 s each on 8 vCPUs (AMD EPYC).", "a crystal's single points in VASP, in r²SCAN+rVV10, r²SCAN, PBEsol and the LDA, with Bader's charges by critic2 (12 atoms): 322 s on 16 vCPUs (AMD EPYC).", "a film's HSE06 single point in VASP, after one in r²SCAN+rVV10 (48 atoms): 6,863 s on 32 vCPUs (AMD EPYC).", "a crystal's HSE06 single point in VASP, after one in r²SCAN+rVV10 (12 atoms): 754 s on 32 vCPUs (Intel Xeon).", "a molecule's r²SCAN+rVV10 relaxation in VASP, and its single points in the other functionals, 2 runs (2 to 3 atoms): 457 to 496 s each on 16 vCPUs (AMD EPYC)."]}